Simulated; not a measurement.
{"formula": "YAgIn3", "space_group": "I4mm", "property": "electric field gradients and quadrupole couplings", "method": {"name": "r²SCAN", "program": "dft", "known_error": "In our tests on 74 crystals, 83 quadrupole couplings of various elements lay typically 10% from the measured ones, and within 25% four times in five, though small ones can be far off."}, "notes": ["The gradients are for atoms at rest. Vzz is the tensor's principal value of largest size. A coupling is the size of eQVzz/h, for the isotope's tabulated quadrupole moment Q (Stone, IAEA, INDC(NDS)-0833, 2021). A site's number counts its element's sites in the structure's order.", "Spin–orbit coupling is left out, which can move the gradients at and beside In. In our tests it moved some heavy elements' by next to nothing, and Bi's in Bi₂Se₃ by over half."], "caution": "Some of these results are doubtful; see the notes after them.", "values": {"sites": {"Y": {"Vzz_1e21_V_per_m2": 4.75, "asymmetry": 0.0}, "Ag": {"Vzz_1e21_V_per_m2": -2.42, "asymmetry": 0.0}, "In1": {"Vzz_1e21_V_per_m2": -5.2, "asymmetry": 0.0, "Vzz_axis": "along c (towards a neighbouring Ag)", "isotope": "115In", "quadrupole_coupling_size_MHz": 97.1, "highest_NQR_line_MHz": 16.2}, "In2": {"Vzz_1e21_V_per_m2": -5.28, "asymmetry": 0.89, "Vzz_axis": "along c", "isotope": "115In", "quadrupole_coupling_size_MHz": 98.5, "highest_NQR_line_MHz": 15.3}}}, "structure": {"cell": {"a": 4.426, "c": 12.4}, "sites": [["Y", "2a", 0, 0, 0], ["Ag", "2a", 0, 0, 0.3952], ["In", "2a", 0, 0, 0.6046], ["In", "4b", 0, 0.5, 0.2612]], "relaxed_in": "r²SCAN", "starting_structure": "a guess, made by putting other elements into a known structure and scaling its cell"}, "ground_state": {"method": "r²SCAN", "program": "dft", "energy_above_hull_meV_per_atom": 116, "magnetic_order": "none"}, "notes_on_the_results": {"notes": ["By Löwdin's projections, In1's p orbital along the axis of Vzz holds 0.87 electrons, and the two across it 0.80 each on average; In2's p orbital along the axis of Vzz holds 0.87 electrons, and the two across it 0.70 each on average. These counts move charge from anions to cations, so they compare only between sites with like neighbours, and to about 0.03 electron. In our tests an imbalance of under 0.2 electron followed the gradient poorly.", "At Y and Ag, a coarser mesh of k-points may change the gradient by up to a quarter, or by 0.04 × 10²¹ V/m² where it is small.", "Where the asymmetry is near 1, Vzz's sign and axis say little."]}, "run_times": {"this_property": ["r²SCAN single point with electric field gradients (5 atoms, 4,000 k-points): 14 s on 16 vCPUs (AMD EPYC).", "r²SCAN single point with electric field gradients (5 atoms, 1,600 k-points): 22 s on 4 vCPUs (AMD EPYC).", "r²SCAN single point (5 atoms, 800 k-points): 19 s on 4 vCPUs (AMD EPYC).", "Together these used 6.5 vCPU-minutes."]}}